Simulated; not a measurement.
{"formula": "FeSO4", "space_group": "Cmcm", "property": "Bader charges", "method": {"name": "r²SCAN+U (U = 2.5 eV on Fe), with Bader's analysis of the density", "program": "our DFT code", "known_error": "In our tests on over 100 crystals, our DFT code's and VASP's mean charges of an element differed by 0.01 e in the median, and by about 0.3 e at most, in perchlorates, where our DFT code's match a calculation with all the electrons."}, "notes": ["A Bader charge is not an oxidation state: in a salt it's usually smaller, and in an alloy it also counts how the atoms share the space.", "Our own script averages the atoms' charges, and gives any maximum of the density on a bond between two like atoms of a non-metal or metalloid to those atoms.", "The remaining notes are on the crystal's structure and ground state.", "A crystal with this formula and space group has been made, but this one began from another, predicted structure, and needn't have the same arrangement of atoms.", "In our tests on oxides, the gap in r²SCAN with a U missed measured ones by 0.5 eV on average, and was about as often too wide as too narrow.", "r²SCAN+U can choose the wrong magnetic order, or give one to a crystal that really has none."], "caution": "The crystal's structure or ground state is in some doubt; see the notes after the results.", "values": {"mean_charges_e": {"Fe": 1.59, "S": 4.11, "O": -1.43}, "mean_basin_volumes_Å3": {"Fe": 10.5, "S": 3.4, "O": 14.4}}, "structure": {"cell": {"a": 6.551, "b": 6.965, "c": 6.265}, "sites": [["Fe", "4c", 0, 0.1041, 0.25], ["S", "4c", 0, 0.6811, 0.25], ["O", "8f", 0, 0.1847, 0.5639], ["O", "8g", 0.1816, 0.5594, 0.25]], "relaxed_in": "r²SCAN+U (U = 2.5 eV on Fe)", "starting_structure": "a calculated one from the Alexandria database"}, "ground_state": {"method": "r²SCAN+U", "program": "our DFT code", "energy_above_hull_meV_per_atom": 45, "magnetic_order": "antiferromagnetic"}, "notes_on_the_results": {"notes": ["The remaining notes are on the crystal's structure and ground state.", "The crystal lies 45 meV per atom above another structure of this formula, one from the Materials Project in space group Cmcm too but with its atoms arranged differently."]}, "run_times": {"this_property": ["Our DFT code, r²SCAN+U single point with Bader charges (24 atoms, 128 k-points, spin-polarised): 50 s on 16 vCPUs (Intel Xeon)."]}}